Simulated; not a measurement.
{"series": "A radical takes an atom from the surface (the etchant: O; the atom's end groups: H; the atom's bonds to the solid: 3; the kind of bond: an end group's)", "what_changes": "the surface and its site", "about": "These values are gathered from the members' own records, and the series may have further members that aren't given here. A pair of members is compared in the methods that have both. The methods disagree on it if two put it in opposite orders, each by more than any stated margin, and it's otherwise too close to tell if one is within that margin. Signs are counted likewise. A percentage is null where the mean size is within the margin. Agreement between methods doesn't show that they're right.", "quantities": [{"quantity": "the adsorption energy, in eV", "methods_and_checks": ["Plane-wave PAW DFT on slabs in the DFT code, with no zero-point terms. A learned potential proposed the structures, r²SCAN+rVV10 converged them, and any other method is a single point on those. For five abstractions of H from silanes and germane by H or Br atoms in the gas, whose measured activation energies are 0.03 to 0.22 eV, r²SCAN+rVV10 and HSE06-D3(BJ) gave no barrier, and CCSD(T) on r²SCAN+rVV10's paths was 67% too low, so all missed our mark. RPBE has no dispersion term, so can put a state that dispersion binds, as it does a large adsorbed molecule, far too high. The methods' agreement is therefore also counted without it. A value “on a cluster” is a hybrid's on the slab, corrected to the named method on a cluster that is cut from it, and so isn't independent of that hybrid's."], "members": [{"member": "4H-SiC(000-1), with one H on each top C atom; site 1; (*Si)₃CH; bond to H", "note": "Its own record lists a doubt. It rests on a state in which the gas has taken part of an electron from the slab with no covalent bond, which semilocal DFT probably puts too low.", "r²SCAN+rVV10": -0.38, "HSE06-D3(BJ)": -0.11, "rev-vdW-DF2": -0.65, "RPBE": -0.37}, {"member": "diamond(111), with one H on each top C atom; site 1; (*C)₃CH; bond to H", "note": "Its own record lists a doubt. It rests on a state in which the gas has taken part of an electron from the slab with no covalent bond, which semilocal DFT probably puts too low.", "r²SCAN+rVV10": -0.41, "HSE06-D3(BJ)": -0.13, "rev-vdW-DF2": -0.64, "RPBE": -0.42}], "agreement": {"margin": 0.03, "all methods but RPBE": {"on_each_member's_sign": {"agree": 2, "disagree": 0}, "on_each_pair's_order": {"agree": 0, "disagree": 0, "too_close_to_tell": 1}}, "all methods": {"on_each_member's_sign": {"agree": 2, "disagree": 0}, "on_each_pair's_order": {"agree": 0, "disagree": 0, "too_close_to_tell": 1}}, "HSE06-D3(BJ) against r²SCAN+rVV10": {"on_each_member's_sign": {"agree": 2, "disagree": 0}, "on_each_pair's_order": {"agree": 0, "disagree": 0, "too_close_to_tell": 1}, "mean_difference": 0.275, "mean_absolute_difference_as_percent_of_the_mean_size": 69.6, "mean_absolute_difference_in_changes_between_members_as_percent_of_their_mean_size": null}, "rev-vdW-DF2 against r²SCAN+rVV10": {"on_each_member's_sign": {"agree": 2, "disagree": 0}, "on_each_pair's_order": {"agree": 0, "disagree": 0, "too_close_to_tell": 1}, "mean_difference": -0.25, "mean_absolute_difference_as_percent_of_the_mean_size": 63.3, "mean_absolute_difference_in_changes_between_members_as_percent_of_their_mean_size": null}, "RPBE against r²SCAN+rVV10": {"on_each_member's_sign": {"agree": 2, "disagree": 0}, "on_each_pair's_order": {"agree": 0, "disagree": 0, "too_close_to_tell": 1}, "mean_difference": 0.0, "mean_absolute_difference_as_percent_of_the_mean_size": 2.5, "mean_absolute_difference_in_changes_between_members_as_percent_of_their_mean_size": null}}}, {"quantity": "the reaction energy, in eV", "methods_and_checks": ["Plane-wave PAW DFT on slabs in the DFT code, with no zero-point terms. A learned potential proposed the structures, r²SCAN+rVV10 converged them, and any other method is a single point on those. For five abstractions of H from silanes and germane by H or Br atoms in the gas, whose measured activation energies are 0.03 to 0.22 eV, r²SCAN+rVV10 and HSE06-D3(BJ) gave no barrier, and CCSD(T) on r²SCAN+rVV10's paths was 67% too low, so all missed our mark. RPBE has no dispersion term, so can put a state that dispersion binds, as it does a large adsorbed molecule, far too high. The methods' agreement is therefore also counted without it. A value “on a cluster” is a hybrid's on the slab, corrected to the named method on a cluster that is cut from it, and so isn't independent of that hybrid's."], "members": [{"member": "4H-SiC(000-1), with one H on each top C atom; site 1; (*Si)₃CH; bond to H", "note": "Its own record lists a doubt.", "r²SCAN+rVV10": -0.32, "HSE06-D3(BJ)": -0.14, "rev-vdW-DF2": -0.33, "RPBE": -0.37}, {"member": "diamond(100)-(2×1), with one H on each dimer atom; site 1; (*C)₂(*CH)CH; bond to H", "note": "Its own record lists a doubt.", "r²SCAN+rVV10": -0.14, "HSE06-D3(BJ)": 0.05, "rev-vdW-DF2": -0.1, "RPBE": -0.18, "ωB97M-V": 0.18}, {"member": "diamond(111), with one H on each top C atom; site 1; (*C)₃CH; bond to H", "note": "Its own record lists a doubt.", "r²SCAN+rVV10": -0.32, "HSE06-D3(BJ)": -0.13, "rev-vdW-DF2": -0.29, "RPBE": -0.4}], "agreement": {"margin": 0.03, "all methods but RPBE": {"on_each_member's_sign": {"agree": 2, "disagree": 1}, "on_each_pair's_order": {"agree": 2, "disagree": 0, "too_close_to_tell": 1}}, "all methods": {"on_each_member's_sign": {"agree": 2, "disagree": 1}, "on_each_pair's_order": {"agree": 2, "disagree": 0, "too_close_to_tell": 1}}, "HSE06-D3(BJ) against r²SCAN+rVV10": {"on_each_member's_sign": {"agree": 2, "disagree": 1}, "on_each_pair's_order": {"agree": 2, "disagree": 0, "too_close_to_tell": 1}, "mean_difference": 0.187, "mean_absolute_difference_as_percent_of_the_mean_size": 71.8, "mean_absolute_difference_in_changes_between_members_as_percent_of_their_mean_size": 5.6}, "rev-vdW-DF2 against r²SCAN+rVV10": {"on_each_member's_sign": {"agree": 3, "disagree": 0}, "on_each_pair's_order": {"agree": 2, "disagree": 0, "too_close_to_tell": 1}, "mean_difference": 0.02, "mean_absolute_difference_as_percent_of_the_mean_size": 10.3, "mean_absolute_difference_in_changes_between_members_as_percent_of_their_mean_size": 27.8}, "RPBE against r²SCAN+rVV10": {"on_each_member's_sign": {"agree": 3, "disagree": 0}, "on_each_pair's_order": {"agree": 2, "disagree": 0, "too_close_to_tell": 1}, "mean_difference": -0.0567, "mean_absolute_difference_as_percent_of_the_mean_size": 21.8, "mean_absolute_difference_in_changes_between_members_as_percent_of_their_mean_size": 22.2}}}]}